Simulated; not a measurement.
{"material": "amorphous Ti₀.₆Al₀.₄O₁.₈ on SiGe", "family": "amorphous insulators on silicon, germanium and other cubic channels", "design": {"channel": "SiGe", "host": "Ti", "guest": "Al", "share": 0.4, "nitrogen": 0}, "what": "one cell of amorphous Ti₀.₆Al₀.₄O₁.₈", "formula": "Al16Ti24O72", "method": "Quenched from the melt with the learned potential PET-MAD, which also gave the vibrations, and relaxed with its cell in r²SCAN (our DFT code). The gap with vibrations is from one snapshot, so its difference from the gap at rest is noisy. A gap is at Γ. It passes over one filled level for every 20 anions, and up to as many empty ones that are spread over fewer than ten atoms. The optical permittivity is from r²SCAN in VASP.", "check_against_measurements": {"summary": "This method failed its check, against internal photoemission from one group on 12 channels and photoemission from seven groups on silicon. Between channels, a change in the insulator's conduction edge over the channel's valence edge was 0.68 eV off (root mean square), where 0.5 was allowed and predicting no change gives 0.70. A change of insulator was 0.69 eV off for electrons, against 0.64, and 0.87 for holes, against 0.92. Without silica, both were about twice as far off as predicting no change. Against internal photoemission, the conduction edges of insulators other than silica lay 0.5 eV too low on silicon, on average, and 0.5 eV too high on germanium. Barriers for holes were 0.7 eV too high on average, and Al₂O₃'s and HfO₂'s on silicon 0.9 to 2.3 eV too high. Nine of the alloy channels weren't compared, SiGe among them. The channel's gap, which the barrier for electrons subtracts, is unchecked, as are the density, the permittivity and the bonds.", "properties": {}}, "caveats": ["By our own rule, a cell is partly crystallised if its cations' strongest Bragg peak is over half a perfect crystal's. Glassy ones have 0.15 to 0.4 of it, and some lie between.", "The hybrid's gaps of these glasses can miss those of real films by about 2 eV either way. Silica's is 9.9 eV against a measured 8.9 (Afanas'ev and Stesmans, 2000)."], "quench_ps": 14.1, "partly_crystallised": false, "density_g_cm3": 3.044, "optical_permittivity_zz": 3.652, "gap_ev": {"r2scan": 3.466, "hse06": 4.67, "dielectric_dependent_pbe0": 5.676, "dielectric_dependent_pbe0_with_vibrations": 5.454}, "cations": {"Al": {"anions_around": 4.25, "median_bond_angstrom": 1.788}, "Ti": {"anions_around": 5.083, "median_bond_angstrom": 1.902}}, "largest_force_left_ev_angstrom": 0.05, "structure_from_learned_potential": {"lattice_angstrom": [[11.465, 0.0, 0.0], [0.0, 11.465, 0.0], [0.0, 0.0, 11.465]], "sites_fractional": [["Ti", 0.3001, 0.3084, 0.1048], ["Al", 0.8979, 0.0642, 0.6219], ["O", 0.7316, 0.82, 0.4667], ["Ti", 0.8241, 0.4605, 0.5152], ["O", 0.4587, 0.455, 0.6304], ["O", 0.1207, 0.9336, 0.6123], ["Ti", 0.7999, 0.1085, 0.2429], ["Ti", 0.5186, 0.8366, 0.6561], ["Ti", 0.6065, 0.1689, 0.615], ["O", 0.2939, 0.6532, 0.9147], ["Ti", 0.215, 0.5161, 0.874], ["O", 0.9246, 0.7346, 0.7758], ["O", 0.0551, 0.8907, 0.0961], ["O", 0.5906, 0.1105, 0.4429], ["O", 0.5627, 0.9749, 0.5999], ["O", 0.9282, 0.2154, 0.2637], ["O", 0.6629, 0.2941, 0.0048], ["O", 0.3767, 0.8536, 0.5576], ["O", 0.9222, 0.5072, 0.3845], ["Ti", 0.3463, 0.3096, 0.6791], ["O", 0.7496, 0.0809, 0.5914], ["O", 0.0202, 0.4067, 0.1985], ["O", 0.5391, 0.6922, 0.5756], ["Ti", 0.0379, 0.85, 0.731], ["O", 0.4458, 0.297, 0.1529], ["Ti", 0.4103, 0.5885, 0.5396], ["O", 0.7991, 0.3358, 0.4207], ["O", 0.6811, 0.5965, 0.7318], ["O", 0.4492, 0.2151, 0.5716], ["O", 0.6792, 0.5279, 0.5249], ["O", 0.9102, 0.9531, 0.7321], ["Ti", 0.0907, 0.7815, 0.1989], ["Ti", 0.8687, 0.3811, 0.2852], ["Al", 0.6661, 0.2643, 0.8522], ["O", 0.5579, 0.1738, 0.7825], ["O", 0.3717, 0.6101, 0.1648], ["Ti", 0.7168, 0.6931, 0.5862], ["Ti", 0.739, 0.8531, 0.0681], ["O", 0.8632, 0.6339, 0.5707], ["Al", 0.8257, 0.8436, 0.3389], ["Al", 0.8056, 0.8286, 0.8157], ["Ti", 0.3101, 0.5652, 0.2979], ["O", 0.5284, 0.5907, 0.9734], ["O", 0.1964, 0.4398, 0.0152], ["O", 0.0078, 0.1009, 0.9525], ["O", 0.7586, 0.4213, 0.1913], ["Al", 0.3188, 0.8261, 0.8853], ["O", 0.3562, 0.9872, 0.914], ["O", 0.082, 0.7237, 0.6304], ["Ti", 0.3256, 0.835, 0.3835], ["Al", 0.9548, 0.9826, 0.0264], ["O", 0.1922, 0.8098, 0.4617], ["O", 0.5185, 0.1094, 0.0085], ["O", 0.322, 0.175, 0.7503], ["Al", 0.1275, 0.5018, 0.1437], ["Al", 0.2695, 0.0876, 0.2807], ["O", 0.8529, 0.9007, 0.946], ["Al", 0.6824, 0.9853, 0.4844], ["Ti", 0.663, 0.5966, 0.8981], ["O", 0.0602, 0.3097, 0.7984], ["Al", 0.5697, 0.2219, 0.1027], ["O", 0.9365, 0.9877, 0.4942], ["O", 0.8061, 0.2104, 0.8227], ["O", 0.0832, 0.4999, 0.5673], ["O", 0.7671, 0.9911, 0.3469], ["O", 0.9841, 0.828, 0.3318], ["O", 0.9824, 0.1925, 0.6149], ["O", 0.0773, 0.5512, 0.805], ["O", 0.9051, 0.3181, 0.0128], ["O", 0.1155, 0.3425, 0.3894], ["Ti", 0.9468, 0.2321, 0.8928], ["Al", 0.2645, 0.3295, 0.4332], ["O", 0.7866, 0.7865, 0.2003], ["O", 0.3934, 0.8113, 0.0235], ["O", 0.1381, 0.0407, 0.3501], ["O", 0.2974, 0.6444, 0.6233], ["O", 0.5977, 0.9088, 0.1015], ["Ti", 0.4487, 0.9654, 0.0628], ["O", 0.2421, 0.8167, 0.2479], ["Al", 0.0735, 0.4968, 0.4151], ["Al", 0.7768, 0.3933, 0.043], ["O", 0.6183, 0.4084, 0.8197], ["Al", 0.4392, 0.1206, 0.4463], ["O", 0.3912, 0.6803, 0.3948], ["Al", 0.0745, 0.2704, 0.254], ["O", 0.7759, 0.5227, 0.968], ["O", 0.3452, 0.464, 0.4308], ["O", 0.3314, 0.2062, 0.3718], ["O", 0.37, 0.9938, 0.3842], ["Ti", 0.9962, 0.5972, 0.6766], ["O", 0.1949, 0.2027, 0.1866], ["O", 0.3276, 0.2379, 0.9657], ["Ti", 0.0466, 0.3279, 0.6477], ["O", 0.8364, 0.0109, 0.1259], ["O", 0.696, 0.8143, 0.6992], ["O", 0.6683, 0.1755, 0.2095], ["O", 0.3583, 0.0284, 0.1673], ["Ti", 0.2435, 0.8032, 0.6258], ["O", 0.4264, 0.8146, 0.7759], ["O", 0.2209, 0.3104, 0.5838], ["Al", 0.4054, 0.6577, 0.0267], ["O", 0.2521, 0.4276, 0.2187], ["O", 0.1539, 0.593, 0.3279], ["Ti", 0.0698, 0.9347, 0.4428], ["O", 0.0875, 0.6471, 0.1176], ["O", 0.7081, 0.7538, 0.9293], ["O", 0.9031, 0.4253, 0.6509], ["Ti", 0.4065, 0.1338, 0.8781], ["O", 0.19, 0.8371, 0.7965], ["O", 0.6705, 0.3114, 0.6193], ["Ti", 0.6128, 0.4558, 0.6709], ["O", 0.3021, 0.4191, 0.7894]]}, "structure_after_r2scan": {"lattice_angstrom": [[11.295, -0.17, 0.126], [-0.17, 11.159, -0.23], [0.126, -0.23, 11.833]], "sites_fractional": [["Ti", 0.2996, 0.2998, 0.1074], ["Al", 0.9022, 0.0598, 0.6259], ["O", 0.7321, 0.8145, 0.4615], ["Ti", 0.8112, 0.4397, 0.5209], ["O", 0.4531, 0.4539, 0.6264], ["O", 0.1224, 0.9392, 0.6152], ["Ti", 0.7916, 0.1058, 0.2435], ["Ti", 0.5189, 0.8393, 0.6556], ["Ti", 0.6113, 0.1668, 0.6183], ["O", 0.2844, 0.6498, 0.9138], ["Ti", 0.2027, 0.5061, 0.8733], ["O", 0.9219, 0.7339, 0.7749], ["O", 0.06, 0.9006, 0.0997], ["O", 0.601, 0.1094, 0.4464], ["O", 0.5693, 0.9799, 0.6024], ["O", 0.9248, 0.2096, 0.2645], ["O", 0.6669, 0.3056, 0.0051], ["O", 0.3789, 0.8584, 0.5589], ["O", 0.9203, 0.4952, 0.3981], ["Ti", 0.3458, 0.3032, 0.6805], ["O", 0.7572, 0.0859, 0.5901], ["O", 0.0188, 0.4011, 0.2078], ["O", 0.5401, 0.6933, 0.5722], ["Ti", 0.0383, 0.8524, 0.7302], ["O", 0.4464, 0.2982, 0.1518], ["Ti", 0.4105, 0.5848, 0.5327], ["O", 0.7831, 0.323, 0.4119], ["O", 0.6749, 0.6014, 0.731], ["O", 0.4544, 0.2114, 0.5736], ["O", 0.6734, 0.5223, 0.5273], ["O", 0.9087, 0.9576, 0.738], ["Ti", 0.0904, 0.7907, 0.1991], ["Ti", 0.8633, 0.3804, 0.287], ["Al", 0.6684, 0.2713, 0.8558], ["O", 0.5619, 0.1763, 0.7797], ["O", 0.3585, 0.6186, 0.1622], ["Ti", 0.7182, 0.695, 0.5834], ["Ti", 0.7403, 0.8515, 0.0655], ["O", 0.8612, 0.628, 0.5734], ["Al", 0.8236, 0.8365, 0.3316], ["Al", 0.804, 0.8334, 0.8157], ["Ti", 0.3101, 0.5624, 0.2945], ["O", 0.5194, 0.5897, 0.974], ["O", 0.1831, 0.4356, 0.0109], ["O", 0.0085, 0.1127, 0.9609], ["O", 0.7655, 0.4352, 0.1918], ["Al", 0.3169, 0.822, 0.8815], ["O", 0.3501, 0.9873, 0.9157], ["O", 0.0768, 0.725, 0.6271], ["Ti", 0.3288, 0.8324, 0.384], ["Al", 0.9601, 0.9875, 0.0292], ["O", 0.1919, 0.8064, 0.4638], ["O", 0.5229, 0.1127, 0.9989], ["O", 0.323, 0.1662, 0.7501], ["Al", 0.1211, 0.497, 0.1393], ["Al", 0.2746, 0.0826, 0.2844], ["O", 0.8609, 0.8978, 0.9477], ["Al", 0.6912, 0.9834, 0.4838], ["Ti", 0.6543, 0.5959, 0.8956], ["O", 0.0666, 0.3127, 0.797], ["Al", 0.5734, 0.226, 0.0984], ["O", 0.9328, 0.9698, 0.5035], ["O", 0.8105, 0.2181, 0.827], ["O", 0.0876, 0.4949, 0.569], ["O", 0.7703, 0.9872, 0.3458], ["O", 0.9837, 0.8245, 0.3283], ["O", 0.9888, 0.1911, 0.6102], ["O", 0.0727, 0.551, 0.7991], ["O", 0.9151, 0.3456, 0.007], ["O", 0.1197, 0.3378, 0.3906], ["Ti", 0.9521, 0.2424, 0.896], ["Al", 0.2656, 0.3243, 0.4393], ["O", 0.7823, 0.7834, 0.1935], ["O", 0.3889, 0.8126, 0.0171], ["O", 0.1412, 0.0401, 0.3616], ["O", 0.2949, 0.6424, 0.6137], ["O", 0.599, 0.9134, 0.0976], ["Ti", 0.4506, 0.9682, 0.0579], ["O", 0.2417, 0.8237, 0.2549], ["Al", 0.0744, 0.4933, 0.4225], ["Al", 0.7822, 0.4118, 0.0456], ["O", 0.6128, 0.413, 0.8209], ["Al", 0.4488, 0.124, 0.4433], ["O", 0.3974, 0.68, 0.3913], ["Al", 0.0755, 0.2656, 0.2595], ["O", 0.7707, 0.539, 0.9705], ["O", 0.3475, 0.4608, 0.4232], ["O", 0.3408, 0.2061, 0.373], ["O", 0.3794, 0.9922, 0.3809], ["Ti", 0.9887, 0.5935, 0.6777], ["O", 0.1954, 0.1915, 0.1931], ["O", 0.3273, 0.2408, 0.9641], ["Ti", 0.0504, 0.3316, 0.6496], ["O", 0.8361, 0.0096, 0.1259], ["O", 0.7003, 0.8199, 0.6946], ["O", 0.6638, 0.1775, 0.204], ["O", 0.367, 0.0334, 0.1682], ["Ti", 0.2419, 0.8052, 0.6225], ["O", 0.4303, 0.8134, 0.7762], ["O", 0.2235, 0.3043, 0.584], ["Al", 0.3931, 0.6563, 0.0256], ["O", 0.2465, 0.4253, 0.2077], ["O", 0.1583, 0.5899, 0.3373], ["Ti", 0.0717, 0.929, 0.4485], ["O", 0.0812, 0.6458, 0.1293], ["O", 0.6982, 0.762, 0.9195], ["O", 0.903, 0.4229, 0.6516], ["Ti", 0.4052, 0.1338, 0.8765], ["O", 0.1918, 0.836, 0.7904], ["O", 0.682, 0.3188, 0.6208], ["Ti", 0.6066, 0.4587, 0.6749], ["O", 0.3025, 0.4157, 0.7906]]}, "run_times": ["r²SCAN and HSE06 on the channel's crystal in our DFT code (8 atoms): 40 s on 16 vCPUs (AMD EPYC).", "melt, quench and vibrations of the glass with PET-MAD, 6 runs (112 atoms): 2,667 to 2,996 s each on 4 vCPUs (AMD EPYC).", "r²SCAN relaxation of the glass in our DFT code, 6 runs (112 atoms): 187 to 575 s each on 16 vCPUs (AMD EPYC, Intel Xeon).", "levels of the glass in our DFT code, once with HSE06 and twice with dielectric-dependent PBE0, 6 runs (112 atoms): 313 to 1,207 s each on 16 vCPUs (AMD EPYC, Intel Xeon).", "melt and quench of the insulator on the channel with PET-MAD, 10 runs (230 atoms): 1,176 to 1,997 s each on 16 vCPUs (AMD EPYC).", "r²SCAN relaxation of the stack in our DFT code, 10 runs (230 atoms): 217 to 369 s each on 16 vCPUs (AMD EPYC, Intel Xeon)."]}